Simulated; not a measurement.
{"formula": "SnS2", "space_group": "P-3m1", "property": "a structure, formation energy and energy above competing phases from up to four learned potentials", "method": {"name": "a look by learned potentials, starting from the crystal as relaxed in r²SCAN+rVV10", "program": "UPET 0.3.1; MACE 0.3.16; ASE 3.30", "run_in": "the learned potential PET-MAD", "as_run": ["Learned potentials relaxed the crystal again, with its symmetry kept, so the structure and all values here come from their relaxations and not from DFT's. They give no moments and no gap. This is PET-MAD's structure."], "in_general": "Up to four learned potentials, and not DFT, relax the crystal, its elements and its likeliest competing phases: PET-MAD 1.6 and PET-OMATPES, which learned r²SCAN, and PET-OMat and MACE-MPA-0, which learned PBE. The first that suits it gives the values. None has dispersion or tells magnetic orders apart. For nine in ten dense, nonmagnetic crystals, volume was within 1% of r²SCAN's, and energy above competing phases within 25 meV per atom. ASE relaxes each structure, and our own scripts compare their energies. A gas is taken as a solid, with a fixed correction to r²SCAN's gas in the potentials that learned that functional.", "caveats": ["This crystal's bonds form no network in three dimensions. If its parts are held together only weakly, the volume can be far off, since the energy then changes little with the gaps between them and no potential has dispersion."]}, "notes": ["potential | learned from | space group | volume (Å³ per atom) | formation energy (eV per atom) | height above the lowest mixture (meV per atom) | height above the formula's lowest other listed structure (meV per atom)", "This crystal's bonds form no network in three dimensions. If its parts are held together only weakly, the volume can be far off, since the energy then changes little with the gaps between them and no potential has dispersion.", "Fixed settings of the potentials' relaxations of a crystal and its competing phases, unless a run says otherwise: BFGS moves the atoms and the cell together, in steps of up to 0.15 Å, until the forces are under 0.003 eV/Å or ten energies in a row lie within 0.04 meV per atom. It stops after 300 steps, or fewer in a cell of over 20 atoms, and has then settled only if its energy moved by under 2 meV per atom in the last fifth of those steps."], "structure": {"cell": {"a": 3.661, "c": 5.965}, "sites": [["Sn", "1a", 0, 0, 0], ["S", "2d", "1/3", "2/3", 0.2455]], "relaxed_in": "r²SCAN+rVV10", "starting_structure": "a measured one from the Crystallography Open Database"}, "values": {"volume_in_a_learned_potential_at_its_own_relaxed_structure_in_Å³_per_atom": 23.81, "formation_energy_in_a_learned_potential_at_its_own_relaxed_structures_in_eV_per_atom": -0.48, "energy_above_competing_phases_in_a_learned_potential_at_its_own_relaxed_structures_in_meV_per_atom": -76}, "notes_on_the_results": {"notes": ["Learned potentials relaxed the crystal again, with its symmetry kept, so the structure and all values here come from their relaxations and not from DFT's. They give no moments and no gap. This is PET-MAD's structure.", "Relaxed SnS₂: space group P-3m1, 3 atoms in the primitive cell, 23.81 Å³ per atom, 4.25 g/cm³", "{\"group\": \"P-3m1\", \"cell\": {\"a\": 3.677, \"c\": 6.102}, \"sites\": [[\"Sn\", \"1a\", 0, 0, 0], [\"S\", \"2d\", \"1/3\", \"2/3\", 0.2397]]}", "Neighbours: Sn has 6 S at 2.58 Å [SnS₆ octahedron]. S has 3 Sn at 2.58 Å. The shortest Sn–Sn distance is 3.68 Å.", "The strongest bonds, judged by their lengths, form layers, and the shortest contact between those is S–S at 3.82 Å.", "PET-MAD | r²SCAN | P-3m1 | 23.81 | −0.480 | −76 | 3", "PET-OMATPES | r²SCAN | P-3m1 | 24.39 | −0.479 | −84 | −1", "MACE-MPA-0 | PBE | P-3m1 | 24.71 | −0.377 | −38 | 4", "Each potential's energies are on its own scale. It relaxed the elements too, and the listed phases that were likeliest to compete: one compound of another formula and 2 other structures of this formula. In PET-MAD the energy above these competing phases is −76 meV per atom, which is the height above the mixture. The crystal lies within 5 meV per atom of the lowest other listed structure in that potential, which counts as a tie.", "PET-OMat gave no structure, since the crystal's parts lie further apart than it can feel. Given the above, the following numbers count as no result, and can be far off. PET-OMat, which ended with a gap too wide for it to feel across, gave a volume of 26.80 Å³ per atom, a formation energy of −0.375 eV per atom, a height of −41 meV per atom above the lowest mixture and a height of 0 meV per atom above the formula's lowest other listed structure.", "In each potential, the lowest mixture is 83% Sn₂S₃ (from the Materials Project, space group Pnma) and 17% elemental S (space group Fddd), by atoms. In PET-MAD, PET-OMATPES and PET-OMat, the formula's lowest other listed structure is SnS₂ (from the Materials Project, space group P6_3mc). In MACE-MPA-0, it is SnS₂ (from the Materials Project, space group Fd-3m).", "Relaxing the crystal took 10 steps in PET-MAD, 12 steps in PET-OMATPES (from PET-MAD's result) and 13 steps in MACE-MPA-0."]}, "run_times": {"this_calculation": ["The learned potentials MACE-MPA-0, PET-MAD, PET-OMat and PET-OMATPES, relaxation in each, 8 runs: from 15 s (3 atoms) to 1.9 min (32 atoms) on 4 vCPUs (AMD EPYC), summing to 5.0 min."]}}